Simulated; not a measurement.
{"material": "amorphous La₀.₉Si₀.₁O₁.₅₅ on Si₃Ge", "family": "amorphous insulators on silicon, germanium and other cubic channels", "design": {"channel": "Si3Ge", "host": "La", "guest": "Si", "share": 0.1, "nitrogen": 0}, "what": "one periodic stack of amorphous La₀.₉Si₀.₁O₁.₅₅ and Si₃Ge(001), with two interfaces", "formula": "La36Ge24O78Si68", "method": "A stack is periodic, with two abrupt interfaces on Si₃Ge(001), and has no native oxide, interlayer, hydrogen or fixed charge. The insulator has just enough extra anions to take the electrons of the faces' cut bonds. The channel is an unstrained, ordered cell of eight atoms, and not a random alloy. The insulator was melted and quenched between the faces by the learned potential PET-MAD, with every mass set to 25 u, under restraints that keep the channel whole, its back bonds free of anions, the anions apart and the film unpolarised. Then r²SCAN relaxed it for up to about eight steps at one k-point, with the channel's inner planes held, and lined up the two sides by the potentials at their atoms. The insulator's edges are medians over 6 cells of the glass alone, which PET-MAD quenched and r²SCAN relaxed. They are from PBE0 with 1/ε∞ of exact exchange, in one snapshot of PET-MAD's zero-point and 300 K vibrations. The channel's edges are HSE06's at r²SCAN's lattice, with the valence edge raised as spin–orbit coupling raises r²SCAN's. The code is our DFT code, but for the channel's lattice and spin–orbit shift and the glass's ε∞, which are VASP's.", "check_against_measurements": {"summary": "This method failed its check, against internal photoemission from one group on 12 channels and photoemission from seven groups on silicon. Between channels, a change in the insulator's conduction edge over the channel's valence edge was 0.68 eV off (root mean square), where 0.5 was allowed and predicting no change gives 0.70. A change of insulator was 0.69 eV off for electrons, against 0.64, and 0.87 for holes, against 0.92. Without silica, both were about twice as far off as predicting no change. Against internal photoemission, the conduction edges of insulators other than silica lay 0.5 eV too low on silicon, on average, and 0.5 eV too high on germanium. Barriers for holes were 0.7 eV too high on average, and Al₂O₃'s and HfO₂'s on silicon 0.9 to 2.3 eV too high. Nine of the alloy channels weren't compared, SiGe among them. The channel's gap, which the barrier for electrons subtracts, is unchecked, as are the density, the permittivity and the bonds.", "properties": {}}, "caveats": ["The potential feels no long-range field, and it sets where the ions near the interface end up, and so the interface's dipole. Melting eight pairs again in r²SCAN moved their mean barriers by up to 0.7 eV, and the standard errors leave that out.", "A stack has a gap if r²SCAN gives it over 0.3 eV at its one k-point. The others are averaged in, and the mean is unsound if they are the majority.", "By our own rule, a cell is partly crystallised if its cations' strongest Bragg peak is over half a perfect crystal's. Glassy ones have 0.15 to 0.4 of it, and some lie between.", "The hybrid's gaps of these glasses can miss those of real films by about 2 eV either way. Silica's is 9.9 eV against a measured 8.9 (Afanas'ev and Stesmans, 2000)."], "against_photoemission": "This very pair wasn't compared. In the check's AlLaO₃ on Si, the insulator's conduction edge over the channel's valence edge is within 0.1 eV of one group's measured value, and the barrier for holes is 0.36 eV above what follows from that group's gap of the insulator. In the check's LaLuO₃ on Si, the insulator's conduction edge over the channel's valence edge is 0.12 eV below one group's measured value, and the barrier for holes is 0.21 eV above what follows from that group's gap of the insulator. In the check's LaScO₃ on Si, the insulator's conduction edge over the channel's valence edge is 0.18 eV below one group's measured value, and the barrier for holes is within 0.1 eV of what follows from that group's gap of the insulator. This design may miss by another amount.", "this_stack": {"electron_barrier_ev": 2.256, "hole_barrier_ev": 2.271, "r2scan_gap_at_one_k_point_ev": 1.176}, "mean_of_all_stacks": {"electron_barrier_ev": 2.328, "hole_barrier_ev": 2.198, "percent_with_a_gap": 80.0}, "partly_crystallised": false, "strongest_bragg_peak_of_the_cations": 0.245, "mean_atom_of_the_channel_faces": {"bonds_to_insulator_anions": 2.0, "bonds_to_insulator_cations": 0.0, "bonds_along_the_face": 0.0, "share_with_under_four_bonds": 0.0}, "largest_force_left_ev_angstrom": 0.045, "quench_ps": 14.1, "structure_from_learned_potential": {"lattice_angstrom": [[10.99, 0.0, 0.0], [0.0, 10.99, 0.0], [0.0, 0.0, 31.503]], "sites_fractional": [["Si", 0.0085, 0.0383, 0.4328], ["Si", 0.2456, 0.2158, 0.4318], ["Si", 0.042, 0.5089, 0.4396], ["Si", 0.2294, 0.734, 0.4423], ["Si", 0.5262, 0.0173, 0.4403], ["Si", 0.7239, 0.2319, 0.4353], ["Si", 0.5124, 0.5172, 0.4411], ["Si", 0.7266, 0.7227, 0.4362], ["Ge", 0.1375, 0.3706, 0.393], ["Si", 0.3849, 0.1108, 0.3913], ["Ge", 0.1138, 0.871, 0.3977], ["Si", 0.3764, 0.633, 0.3975], ["Ge", 0.6132, 0.3747, 0.3946], ["Si", 0.8714, 0.1392, 0.3899], ["Ge", 0.6246, 0.8719, 0.3949], ["Si", 0.8816, 0.6156, 0.3978], ["Si", 0.002, 0.2558, 0.3479], ["Ge", 0.2469, 0.9919, 0.3497], ["Si", 0.9948, 0.7463, 0.351], ["Ge", 0.2585, 0.5057, 0.3497], ["Si", 0.4965, 0.248, 0.3486], ["Ge", 0.7517, 0.9997, 0.3489], ["Si", 0.4975, 0.7504, 0.3501], ["Ge", 0.751, 0.497, 0.3508], ["Si", 0.1236, 0.1264, 0.3053], ["Si", 0.3764, 0.3736, 0.3053], ["Si", 0.1236, 0.6264, 0.3053], ["Si", 0.3764, 0.8736, 0.3053], ["Si", 0.6236, 0.1264, 0.3053], ["Si", 0.8764, 0.3736, 0.3053], ["Si", 0.6236, 0.6264, 0.3053], ["Si", 0.8764, 0.8736, 0.3053], ["Si", 0.9986, 0.0014, 0.2626], ["Si", 0.2514, 0.2486, 0.2626], ["Si", 0.9986, 0.5014, 0.2626], ["Si", 0.2514, 0.7486, 0.2626], ["Si", 0.4986, 0.0014, 0.2626], ["Si", 0.7514, 0.2486, 0.2626], ["Si", 0.4986, 0.5014, 0.2626], ["Si", 0.7514, 0.7486, 0.2626], ["Ge", 0.1236, 0.3736, 0.219], ["Si", 0.3764, 0.1264, 0.219], ["Ge", 0.1236, 0.8736, 0.219], ["Si", 0.3764, 0.6264, 0.219], ["Ge", 0.6236, 0.3736, 0.219], ["Si", 0.8764, 0.1264, 0.219], ["Ge", 0.6236, 0.8736, 0.219], ["Si", 0.8764, 0.6264, 0.219], ["Si", 0.9986, 0.2486, 0.1744], ["Ge", 0.2514, 0.0014, 0.1744], ["Si", 0.9986, 0.7486, 0.1744], ["Ge", 0.2514, 0.5014, 0.1744], ["Si", 0.4986, 0.2486, 0.1744], ["Ge", 0.7514, 0.0014, 0.1744], ["Si", 0.4986, 0.7486, 0.1744], ["Ge", 0.7514, 0.5014, 0.1744], ["Si", 0.1236, 0.1264, 0.1308], ["Si", 0.3764, 0.3736, 0.1308], ["Si", 0.1236, 0.6264, 0.1308], ["Si", 0.3764, 0.8736, 0.1308], ["Si", 0.6236, 0.1264, 0.1308], ["Si", 0.8764, 0.3736, 0.1308], ["Si", 0.6236, 0.6264, 0.1308], ["Si", 0.8764, 0.8736, 0.1308], ["Si", 0.9986, 0.0014, 0.0868], ["Si", 0.2513, 0.2493, 0.0866], ["Si", 0.0025, 0.4985, 0.088], ["Si", 0.2474, 0.751, 0.0874], ["Si", 0.5026, 0.9959, 0.0884], ["Si", 0.7488, 0.2519, 0.0893], ["Si", 0.4995, 0.4991, 0.0868], ["Si", 0.7539, 0.7459, 0.0864], ["Ge", 0.1187, 0.3691, 0.0418], ["Si", 0.3848, 0.1253, 0.0458], ["Ge", 0.1173, 0.8716, 0.0408], ["Si", 0.3702, 0.6228, 0.0449], ["Ge", 0.6236, 0.3686, 0.0428], ["Si", 0.8759, 0.135, 0.0463], ["Ge", 0.6212, 0.8654, 0.0422], ["Si", 0.8858, 0.6239, 0.0433], ["Si", 0.9778, 0.2617, 0.9972], ["Ge", 0.2708, 0.9903, 0.0007], ["Si", 0.0173, 0.7252, 0.9949], ["Ge", 0.2311, 0.5139, 0.9972], ["Si", 0.5193, 0.2243, 0.999], ["Ge", 0.7361, 0.0222, 0.0039], ["Si", 0.4723, 0.7568, 0.0004], ["Ge", 0.7761, 0.4779, 0.0007], ["O", 0.2679, 0.7954, 0.4869], ["La", 0.8692, 0.3765, 0.6358], ["O", 0.7607, 0.7286, 0.7702], ["O", 0.9591, 0.7767, 0.9516], ["O", 0.2335, 0.4659, 0.8096], ["O", 0.1535, 0.5708, 0.7263], ["O", 0.009, 0.4115, 0.8639], ["O", 0.8402, 0.3851, 0.5592], ["O", 0.3852, 0.8555, 0.7157], ["O", 0.008, 0.4407, 0.4841], ["O", 0.1528, 0.8525, 0.8891], ["O", 0.4509, 0.477, 0.844], ["O", 0.3972, 0.723, 0.5736], ["La", 0.3743, 0.849, 0.9074], ["O", 0.6242, 0.3274, 0.8927], ["La", 0.6105, 0.6224, 0.809], ["O", 0.6278, 0.1812, 0.5848], ["O", 0.5662, 0.7226, 0.6439], ["La", 0.9565, 0.2332, 0.5208], ["O", 0.6827, 0.4714, 0.6457], ["O", 0.3591, 0.2258, 0.8629], ["La", 0.0794, 0.6533, 0.8873], ["O", 0.0994, 0.1752, 0.8708], ["O", 0.3752, 0.8648, 0.9859], ["La", 0.6955, 0.0883, 0.8974], ["La", 0.3557, 0.4867, 0.7349], ["La", 0.7657, 0.6805, 0.6165], ["O", 0.084, 0.2842, 0.6503], ["O", 0.0485, 0.1871, 0.9613], ["O", 0.0071, 0.2611, 0.8009], ["O", 0.9049, 0.0916, 0.5746], ["La", 0.2367, 0.8161, 0.7718], ["La", 0.8853, 0.9025, 0.5326], ["O", 0.6031, 0.9593, 0.756], ["La", 0.7954, 0.4471, 0.8842], ["O", 0.8824, 0.364, 0.9779], ["O", 0.7928, 0.2122, 0.6722], ["La", 0.0172, 0.9895, 0.9179], ["O", 0.8321, 0.0297, 0.7708], ["La", 0.7448, 0.0399, 0.6313], ["O", 0.707, 0.8625, 0.5722], ["La", 0.2315, 0.2072, 0.804], ["O", 0.2628, 0.1218, 0.6665], ["La", 0.7379, 0.7658, 0.9181], ["O", 0.9383, 0.6975, 0.5519], ["O", 0.1233, 0.6303, 0.9779], ["Si", 0.3317, 0.5576, 0.8319], ["La", 0.0293, 0.4923, 0.7783], ["O", 0.4462, 0.2862, 0.961], ["La", 0.838, 0.5613, 0.5138], ["O", 0.8982, 0.3898, 0.7242], ["La", 0.5536, 0.7755, 0.5307], ["O", 0.0699, 0.6859, 0.8127], ["O", 0.3312, 0.0145, 0.582], ["La", 0.619, 0.7787, 0.7144], ["O", 0.3433, 0.6106, 0.6644], ["O", 0.8542, 0.9301, 0.8746], ["O", 0.5597, 0.5584, 0.7345], ["O", 0.8024, 0.9815, 0.955], ["La", 0.4342, 0.1695, 0.6152], ["O", 0.6471, 0.0853, 0.8261], ["O", 0.9721, 0.0172, 0.6645], ["O", 0.7849, 0.8335, 0.6688], ["La", 0.9443, 0.1673, 0.7252], ["La", 0.9931, 0.8152, 0.6838], ["O", 0.4065, 0.2843, 0.7636], ["La", 0.1031, 0.0636, 0.6086], ["O", 0.4357, 0.3571, 0.5724], ["O", 0.1575, 0.2516, 0.729], ["O", 0.769, 0.772, 0.4828], ["O", 0.9427, 0.5914, 0.6472], ["La", 0.6946, 0.3897, 0.7264], ["O", 0.8709, 0.6601, 0.8715], ["O", 0.2761, 0.4625, 0.9464], ["La", 0.9046, 0.833, 0.808], ["O", 0.5271, 0.0245, 0.6581], ["La", 0.4994, 0.4889, 0.9216], ["O", 0.129, 0.1242, 0.4465], ["O", 0.257, 0.032, 0.946], ["O", 0.4638, 0.4623, 0.4853], ["O", 0.622, 0.128, 0.9804], ["La", 0.3749, 0.8365, 0.6422], ["La", 0.4809, 0.5425, 0.6182], ["Si", 0.6903, 0.0635, 0.7773], ["O", 0.0492, 0.8747, 0.7489], ["O", 0.3109, 0.2338, 0.4773], ["La", 0.2751, 0.3924, 0.5279], ["O", 0.1011, 0.9304, 0.5465], ["La", 0.5427, 0.2845, 0.8243], ["O", 0.7225, 0.5385, 0.9525], ["Si", 0.9906, 0.2646, 0.8529], ["O", 0.6289, 0.1231, 0.4508], ["O", 0.303, 0.641, 0.8735], ["Si", 0.2037, 0.2537, 0.6802], ["La", 0.4347, 0.0692, 0.7287], ["O", 0.298, 0.0163, 0.7829], ["O", 0.6524, 0.5883, 0.554], ["O", 0.1538, 0.2113, 0.5482], ["La", 0.2695, 0.0248, 0.5125], ["O", 0.5032, 0.699, 0.9544], ["O", 0.6515, 0.1914, 0.7537], ["La", 0.2529, 0.246, 0.9237], ["O", 0.1574, 0.7963, 0.6306], ["O", 0.5672, 0.9097, 0.9], ["La", 0.1711, 0.7279, 0.5578], ["O", 0.6244, 0.6179, 0.4536], ["O", 0.3783, 0.6498, 0.7937], ["La", 0.1502, 0.535, 0.6512], ["O", 0.4767, 0.9628, 0.4847], ["O", 0.1982, 0.5253, 0.5773], ["O", 0.1377, 0.6176, 0.4557], ["O", 0.6264, 0.617, 0.8806], ["O", 0.862, 0.2257, 0.8736], ["O", 0.7699, 0.2948, 0.4792], ["La", 0.6272, 0.3364, 0.5397], ["O", 0.9368, 0.0347, 0.4777], ["O", 0.7024, 0.4364, 0.8055], ["O", 0.3082, 0.3563, 0.6701]]}, "structure_after_r2scan": {"lattice_angstrom": [[10.99, 0.0, 0.0], [0.0, 10.99, 0.0], [0.0, 0.0, 31.503]], "sites_fractional": [["Si", 0.0073, 0.0428, 0.4321], ["Si", 0.2449, 0.2195, 0.4312], ["Si", 0.0407, 0.5109, 0.4383], ["Si", 0.2276, 0.7369, 0.4418], ["Si", 0.525, 0.0177, 0.4385], ["Si", 0.7211, 0.2341, 0.4355], ["Si", 0.5101, 0.5225, 0.44], ["Si", 0.7276, 0.7244, 0.435], ["Ge", 0.1366, 0.3728, 0.3922], ["Si", 0.3833, 0.1136, 0.3908], ["Ge", 0.1113, 0.8733, 0.3977], ["Si", 0.375, 0.6374, 0.3969], ["Ge", 0.6104, 0.3763, 0.3947], ["Si", 0.8706, 0.1434, 0.3896], ["Ge", 0.6255, 0.873, 0.3938], ["Si", 0.8812, 0.6166, 0.3971], ["Si", 0.0024, 0.2564, 0.3474], ["Ge", 0.2465, 0.9929, 0.3495], ["Si", 0.9953, 0.7468, 0.3504], ["Ge", 0.2591, 0.5074, 0.3492], ["Si", 0.4967, 0.2483, 0.3481], ["Ge", 0.7529, 0.0018, 0.3486], ["Si", 0.4981, 0.7512, 0.3493], ["Ge", 0.7503, 0.4968, 0.3505], ["Si", 0.1236, 0.1264, 0.3053], ["Si", 0.3764, 0.3736, 0.3053], ["Si", 0.1236, 0.6264, 0.3053], ["Si", 0.3764, 0.8736, 0.3053], ["Si", 0.6236, 0.1264, 0.3053], ["Si", 0.8764, 0.3736, 0.3053], ["Si", 0.6236, 0.6264, 0.3053], ["Si", 0.8764, 0.8736, 0.3053], ["Si", 0.9986, 0.0014, 0.2626], ["Si", 0.2514, 0.2486, 0.2626], ["Si", 0.9986, 0.5014, 0.2626], ["Si", 0.2514, 0.7486, 0.2626], ["Si", 0.4986, 0.0014, 0.2626], ["Si", 0.7514, 0.2486, 0.2626], ["Si", 0.4986, 0.5014, 0.2626], ["Si", 0.7514, 0.7486, 0.2626], ["Ge", 0.1236, 0.3736, 0.219], ["Si", 0.3764, 0.1264, 0.219], ["Ge", 0.1236, 0.8736, 0.219], ["Si", 0.3764, 0.6264, 0.219], ["Ge", 0.6236, 0.3736, 0.219], ["Si", 0.8764, 0.1264, 0.219], ["Ge", 0.6236, 0.8736, 0.219], ["Si", 0.8764, 0.6264, 0.219], ["Si", 0.9986, 0.2486, 0.1744], ["Ge", 0.2514, 0.0014, 0.1744], ["Si", 0.9986, 0.7486, 0.1744], ["Ge", 0.2514, 0.5014, 0.1744], ["Si", 0.4986, 0.2486, 0.1744], ["Ge", 0.7514, 0.0014, 0.1744], ["Si", 0.4986, 0.7486, 0.1744], ["Ge", 0.7514, 0.5014, 0.1744], ["Si", 0.1236, 0.1264, 0.1308], ["Si", 0.3764, 0.3736, 0.1308], ["Si", 0.1236, 0.6264, 0.1308], ["Si", 0.3764, 0.8736, 0.1308], ["Si", 0.6236, 0.1264, 0.1308], ["Si", 0.8764, 0.3736, 0.1308], ["Si", 0.6236, 0.6264, 0.1308], ["Si", 0.8764, 0.8736, 0.1308], ["Si", 0.9982, 0.0015, 0.0872], ["Si", 0.2514, 0.2495, 0.0872], ["Si", 0.0022, 0.4991, 0.0884], ["Si", 0.2467, 0.752, 0.0875], ["Si", 0.5025, 0.996, 0.0885], ["Si", 0.7482, 0.2528, 0.0896], ["Si", 0.4995, 0.4993, 0.0872], ["Si", 0.7531, 0.747, 0.0867], ["Ge", 0.1197, 0.3701, 0.0427], ["Si", 0.385, 0.1271, 0.0463], ["Ge", 0.117, 0.874, 0.0407], ["Si", 0.3706, 0.6232, 0.0456], ["Ge", 0.6239, 0.3712, 0.0429], ["Si", 0.8759, 0.1353, 0.0472], ["Ge", 0.6224, 0.867, 0.0421], ["Si", 0.8845, 0.625, 0.044], ["Si", 0.978, 0.2629, 0.9987], ["Ge", 0.2722, 0.9912, 0.0019], ["Si", 0.0169, 0.7262, 0.996], ["Ge", 0.2305, 0.5158, 0.9984], ["Si", 0.5196, 0.2266, 0.9997], ["Ge", 0.7366, 0.0247, 0.0045], ["Si", 0.472, 0.7585, 0.0016], ["Ge", 0.7769, 0.4797, 0.0009], ["O", 0.2662, 0.7965, 0.4867], ["La", 0.8607, 0.3827, 0.6353], ["O", 0.7609, 0.7362, 0.7698], ["O", 0.958, 0.7776, 0.9527], ["O", 0.2317, 0.4757, 0.8099], ["O", 0.147, 0.5729, 0.7265], ["O", 0.0083, 0.4181, 0.8654], ["O", 0.8431, 0.3955, 0.5589], ["O", 0.3841, 0.8668, 0.7158], ["O", 0.0078, 0.4429, 0.483], ["O", 0.1537, 0.8572, 0.8899], ["O", 0.4516, 0.4849, 0.8427], ["O", 0.3946, 0.7336, 0.5738], ["La", 0.3741, 0.852, 0.9077], ["O", 0.6214, 0.3318, 0.8929], ["La", 0.6106, 0.6295, 0.8095], ["O", 0.6288, 0.2013, 0.5868], ["O", 0.5597, 0.7304, 0.6443], ["La", 0.952, 0.238, 0.5209], ["O", 0.6768, 0.4806, 0.6447], ["O", 0.3571, 0.2377, 0.8639], ["La", 0.077, 0.6579, 0.8869], ["O", 0.0987, 0.182, 0.8717], ["O", 0.3731, 0.8641, 0.9872], ["La", 0.6966, 0.0929, 0.8975], ["La", 0.3506, 0.4971, 0.7361], ["La", 0.7574, 0.6867, 0.6166], ["O", 0.082, 0.2946, 0.651], ["O", 0.0487, 0.1883, 0.9628], ["O", 0.0062, 0.2695, 0.8017], ["O", 0.9008, 0.0965, 0.5745], ["La", 0.2361, 0.8296, 0.7718], ["La", 0.8817, 0.9094, 0.5317], ["O", 0.6021, 0.9672, 0.7561], ["La", 0.7927, 0.4517, 0.8833], ["O", 0.8829, 0.365, 0.9794], ["O", 0.7878, 0.2225, 0.6739], ["La", 0.0172, 0.9939, 0.9183], ["O", 0.8306, 0.0409, 0.7711], ["La", 0.7424, 0.0499, 0.6318], ["O", 0.7016, 0.868, 0.5702], ["La", 0.2303, 0.2191, 0.8045], ["O", 0.262, 0.1309, 0.6654], ["La", 0.7371, 0.7689, 0.9188], ["O", 0.9415, 0.7086, 0.5512], ["O", 0.1218, 0.6303, 0.9793], ["Si", 0.3309, 0.5659, 0.8326], ["La", 0.0234, 0.5012, 0.779], ["O", 0.4469, 0.2883, 0.9617], ["La", 0.844, 0.5699, 0.514], ["O", 0.8949, 0.4007, 0.7252], ["La", 0.55, 0.779, 0.5293], ["O", 0.0678, 0.6963, 0.8132], ["O", 0.332, 0.0264, 0.5802], ["La", 0.616, 0.7871, 0.7145], ["O", 0.3286, 0.6254, 0.6639], ["O", 0.855, 0.9369, 0.8752], ["O", 0.5557, 0.567, 0.7353], ["O", 0.803, 0.985, 0.9558], ["La", 0.4338, 0.1818, 0.6143], ["O", 0.6454, 0.0916, 0.8266], ["O", 0.9662, 0.0293, 0.6647], ["O", 0.7805, 0.8424, 0.6679], ["La", 0.9433, 0.1777, 0.7256], ["La", 0.9889, 0.8276, 0.6832], ["O", 0.4048, 0.2957, 0.7636], ["La", 0.102, 0.0673, 0.6084], ["O", 0.4298, 0.3674, 0.5718], ["O", 0.1573, 0.2562, 0.729], ["O", 0.7706, 0.7746, 0.4814], ["O", 0.9379, 0.6012, 0.6461], ["La", 0.6912, 0.398, 0.7268], ["O", 0.8678, 0.665, 0.8711], ["O", 0.2748, 0.4623, 0.9482], ["La", 0.9032, 0.8417, 0.8076], ["O", 0.525, 0.0361, 0.6577], ["La", 0.4958, 0.4933, 0.9208], ["O", 0.1299, 0.1258, 0.4454], ["O", 0.2568, 0.0339, 0.9476], ["O", 0.4608, 0.4721, 0.4848], ["O", 0.6223, 0.13, 0.9816], ["La", 0.373, 0.8522, 0.6418], ["La", 0.4659, 0.5525, 0.619], ["Si", 0.6881, 0.0717, 0.7777], ["O", 0.0472, 0.8836, 0.7488], ["O", 0.3099, 0.2403, 0.4765], ["La", 0.2668, 0.4, 0.5276], ["O", 0.0993, 0.9406, 0.5437], ["La", 0.5416, 0.2913, 0.8245], ["O", 0.724, 0.5407, 0.9529], ["Si", 0.9902, 0.2716, 0.8537], ["O", 0.6292, 0.1215, 0.4488], ["O", 0.3016, 0.6401, 0.8762], ["Si", 0.2029, 0.2615, 0.6801], ["La", 0.4342, 0.08, 0.7286], ["O", 0.2969, 0.0287, 0.7828], ["O", 0.6516, 0.5922, 0.5524], ["O", 0.1496, 0.222, 0.5475], ["La", 0.2685, 0.0314, 0.5117], ["O", 0.5061, 0.7009, 0.9561], ["O", 0.6463, 0.1993, 0.7544], ["La", 0.253, 0.2482, 0.9247], ["O", 0.1504, 0.8327, 0.6289], ["O", 0.5666, 0.914, 0.9009], ["La", 0.1687, 0.7399, 0.5592], ["O", 0.6243, 0.6208, 0.4513], ["O", 0.3758, 0.6639, 0.796], ["La", 0.141, 0.5344, 0.6519], ["O", 0.4746, 0.9641, 0.483], ["O", 0.1992, 0.5356, 0.578], ["O", 0.1373, 0.6188, 0.454], ["O", 0.6234, 0.6224, 0.8815], ["O", 0.8615, 0.2312, 0.8741], ["O", 0.7629, 0.2966, 0.48], ["La", 0.6246, 0.3568, 0.5408], ["O", 0.9331, 0.0423, 0.4765], ["O", 0.7035, 0.4442, 0.8065], ["O", 0.3071, 0.3658, 0.6708]]}, "definitions": "The barrier for holes is the channel's valence edge less the insulator's, and that for electrons is the insulator's conduction edge less the channel's. By our own rule, the glass's valence edge passes over one filled level for every 20 anions, which in oxides usually puts it 0.2 to 0.7 eV under the highest, and with nitrogen can put it further. Its conduction edge passes over up to as many empty levels that are spread over fewer than ten atoms.", "run_times": ["r²SCAN and HSE06 on the channel's crystal in our DFT code (8 atoms): 120 s on 16 vCPUs (Intel Xeon).", "melt, quench and vibrations of the glass with PET-MAD, 6 runs (97 atoms): 786 to 857 s each on 4 vCPUs (Intel Xeon).", "r²SCAN relaxation of the glass in our DFT code, 6 runs (97 atoms): 129 to 767 s each on 16 vCPUs (AMD EPYC, Intel Xeon).", "levels of the glass in our DFT code, once with HSE06 and twice with dielectric-dependent PBE0, 6 runs (97 atoms): 252 to 488 s each on 16 vCPUs (AMD EPYC, Intel Xeon).", "melt and quench of the insulator on the channel with PET-MAD, 10 runs (206 atoms): 601 to 1,225 s each on 16 vCPUs (AMD EPYC, Intel Xeon).", "r²SCAN relaxation of the stack in our DFT code, 10 runs (206 atoms): 216 to 392 s each on 16 vCPUs (AMD EPYC, Intel Xeon)."]}